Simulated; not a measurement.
{"material": "amorphous Si₇₃Al₂₇ oxynitride with 20% N", "nominal_atomic_percent": {"Al": 10.02, "N": 12.58, "O": 50.32, "Si": 27.08}, "how_its_cells_were_made": "The learned potential PET-MAD-S 1.6 cooled 6 melts of about 98 atoms (starting temperature 3900 to 4300 K) at 85 to 95 K/ps, with its pressure corrected to DFT's, to 45% of their starting temperature, and then to 300 K in a few ps. VASP, in r²SCAN+rVV10 without spin, then relaxed each glass's atoms and volume at 0 K. Springs kept the hot anions from pairing. So fast a quench leaves more disorder than a real glass has, and the composition may really crystallise or unmix.", "cell": "Number 1 of 6. One cell's values scatter about the glass's.", "atoms_in_the_cell": {"Al": 10, "N": 12, "O": 49, "Si": 26}, "structure": {"method": "A learned potential's quench, last relaxed in r²SCAN+rVV10 by our DFT code.", "cubic_cell_side_angstrom": 10.596, "positions_angstrom": {"Al": [[9.26, 2.04, 2.17], [6.66, 5.83, 9.96], [9.15, 10.37, 7.77], [3.58, 9.9, 6.66], [10.36, 7.38, 9.25], [6.02, 8.61, 0.96], [0.42, 8.71, 6.59], [6.92, 2.06, 4.06], [6.94, 2.69, 9.95], [4.39, 4.27, 0.52]], "N": [[9.69, 7.76, 0.26], [2.49, 9.68, 2.43], [6.96, 4.84, 6.11], [6.71, 10.21, 5.34], [4.02, 9.56, 4.85], [6.94, 7.01, 0.77], [1.2, 3.29, 8.3], [8.33, 2.76, 0.66], [6.04, 9.6, 2.66], [7.4, 0.12, 7.94], [10.46, 9.02, 8.39], [9.26, 5.41, 1.75]], "O": [[2.05, 9.17, 6.85], [4.72, 10.12, 7.98], [0.09, 7.06, 6.16], [0.83, 2.5, 5.73], [4.81, 6.37, 6.36], [9.28, 9.45, 6.19], [0.25, 1.19, 2.19], [0.11, 3.89, 0.16], [3.01, 1.18, 6.28], [2.57, 4.49, 10.34], [7.24, 7.59, 6.09], [10.56, 9.26, 2.37], [3.63, 2.33, 8.56], [0.47, 5.65, 3.85], [1.79, 3.85, 2.22], [4.27, 8.36, 0.71], [4.51, 5.71, 1.43], [7.64, 2.14, 5.83], [3.9, 3.76, 6.32], [6.53, 6.42, 8.36], [1.18, 0.2, 4.43], [6.0, 6.12, 3.76], [9.47, 3.8, 6.81], [8.28, 9.79, 1.34], [1.98, 2.07, 0.1], [8.5, 5.39, 10.07], [0.69, 6.0, 8.96], [10.02, 1.28, 7.61], [10.4, 10.4, 10.54], [3.84, 4.67, 3.7], [3.09, 5.43, 8.09], [6.31, 9.35, 10.03], [6.86, 3.68, 3.58], [4.11, 2.99, 1.65], [1.63, 8.02, 4.4], [5.47, 1.72, 6.78], [5.88, 1.32, 9.8], [2.78, 2.22, 3.92], [1.72, 0.52, 8.73], [8.08, 1.0, 3.15], [5.86, 4.22, 10.2], [3.77, 7.35, 3.25], [8.56, 5.62, 4.25], [9.68, 3.35, 3.27], [1.95, 9.02, 10.29], [8.35, 8.87, 3.85], [7.45, 3.2, 8.33], [5.38, 1.3, 3.99], [2.34, 5.77, 5.63]], "Si": [[8.55, 6.63, 0.82], [6.41, 6.34, 6.79], [4.03, 2.32, 7.0], [6.79, 0.82, 6.55], [0.94, 10.49, 2.82], [7.67, 9.97, 2.83], [9.7, 4.96, 3.32], [6.0, 10.5, 8.99], [1.54, 3.51, 0.7], [7.06, 5.05, 4.37], [7.88, 8.92, 5.42], [9.14, 4.21, 0.52], [2.93, 9.05, 0.95], [1.79, 4.85, 8.83], [7.85, 3.57, 6.85], [1.9, 1.54, 5.05], [4.57, 5.97, 3.0], [5.4, 10.27, 4.12], [9.76, 9.29, 0.96], [0.02, 2.7, 7.14], [2.12, 2.03, 9.08], [3.57, 5.35, 6.54], [3.22, 3.4, 2.92], [1.09, 6.58, 5.0], [0.89, 9.94, 9.42], [3.03, 8.65, 3.84]]}}, "density": {"method": "The volume that VASP's r²SCAN+rVV10 gave after the learned potential's quench.", "known_error": "It was 4% from the measured density (root mean square) in 45 oxide glasses and dense films.", "g_per_cm3": 2.72}, "thermal_conductivity": {"method": "Calculated by the harmonic theory of Allen and Feldman, in r²SCAN+rVV10 without spin, by our plane-wave PAW DFT code. That relaxed the cell's atoms again at its volume, to 0.003 eV/Å, and found its force constants by perturbation theory, at 500 eV and Γ. They were interpolated to 4×4×4 wavevectors, with the long-ranged forces of the Born charges. A mode's diffusivity sums its couplings to the others by the heat flux, and we gave that sum's delta function a Gaussian's standard deviation of 1.6 meV, which is four spacings of the lower half of the modes. The modes have Bose–Einstein statistics, and the structure is frozen at every temperature. Anharmonicity, the long free paths of sound waves, any electrons' heat and a film's interfaces are left out.", "known_error": "It usually reads low, and it failed its check on films. For about 55 bulk oxide glasses at room temperature, it gave a median 0.8 of the measured value, and 0.65 to 1.1 for eight in ten. About a quarter of those were measured as diffusivities, which we multiplied by our own heat capacities. For 19 oxide and nitride films the median was 0.8 too, but that range was 0.5 to 1.6, and it predicted the changes between one laboratory's films no better than assuming none. In–Zn and In–Ga–Zn oxides read 0.45 to 0.75, and no oxide of Hf or Zr could be checked. Other temperatures are nearly unchecked, and the cold values can be much lower still, as Si₃N₄'s was at 100 K.", "at_300_k_w_per_m_k": 1.1, "along_x_y_and_z_at_300_k_w_per_m_k": [1.16, 1.05, 1.09], "by_temperature_w_per_m_k": {"100 K": 0.488, "150 K": 0.723, "200 K": 0.89, "250 K": 1.01, "300 K": 1.1, "400 K": 1.23, "500 K": 1.3, "600 K": 1.35}}, "dielectric_response": {"method": "Perturbation theory in r²SCAN+rVV10 by our DFT code, on a shifted 2×2×2 mesh, with the ions' part from the harmonic modes at Γ. One soft mode can dominate that part in a cell.", "known_error": "These weren't themselves checked against measurements. In 356 oxide cells both constants were a median 2% above those of a method in VASP, whose static constant erred by about 25% against measured oxides. That one was 1.6 to 1.8 times too high for five of nine films with much La or Zr, and only 0.4 to 0.6 of the four highest measured constants, those of Nb₂O₅, SrTa₂O₆, LaLuO₃ and a bismuth borate.", "electronic_dielectric_constant": 2.75, "static_dielectric_constant": 5.89, "mean_born_charges_e": {"Al": 2.75, "N": -2.07, "O": -1.76, "Si": 3.21}}, "run_times": ["r²SCAN+rVV10 relaxation, perturbation theory with a field and Allen–Feldman sums in our DFT code (97 atoms): 275 s on 16 vCPUs (AMD EPYC)."]}